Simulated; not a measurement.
{"formula": "LaUZn2Sb2O2", "space_group": "P4mm", "property": "magnetic ground state among collinear orders", "method": {"name": "r²SCAN", "program": "dft", "known_error": "On compounds of Ce, Yb and the actinides in our tests, it told rightly whether a magnet has a net moment or is an antiferromagnet in 29 of 41, and gave moments to 30 of 43 that have no magnetic order. Its competing phases and elements may have used any of our builds. Put on one zero, their energies agreed within 0.13 meV per atom in nine of ten, but about one magnetic run in fifty ended in another state."}, "notes": ["The moments are spins alone, and a site's is that within a sphere whose radius is about 0.4 of its atom's shortest bond.", "The values with spin–orbit coupling rest on a further run, with no atom moved and the spins started along c. All the others leave it out. A small change in an actinide's spin doesn't show that the coupling matters little.", "A partly filled 5f shell has several states in r²SCAN, and a calculation can end in one that is up to 0.1 eV per atom above the lowest, with another gap and another ranking of the magnetic orders. In our tests, r²SCAN's volumes for metals with moments on uranium ran from 4% too small to 7% too large.", "The moments on uranium are the spins alone, without the orbital moment, which opposes the spin and is usually as large or larger. The real moments on uranium, and their order, may be quite different, and in many such metals they vanish.", "r²SCAN puts the filled 5f levels of uranium too high and the empty ones too low, so the real gap may be much wider than r²SCAN's."], "caution": "Some of these results are doubtful; see the notes after them.", "structure": {"cell": {"a": 4.169, "c": 9.593}, "sites": [["La", "1a", 0, 0, 0], ["U", "1b", 0.5, 0.5, 0.2469], ["Zn", "2c", 0.5, 0, 0.6217], ["Sb", "1a", 0, 0, 0.4419], ["Sb", "1b", 0.5, 0.5, 0.8041], ["O", "2c", 0.5, 0, 0.1292]], "relaxed_in": "r²SCAN", "starting_structure": "a calculated one from the Open Quantum Materials Database"}, "values": {"magnetic_order": "antiferromagnetic", "kind_of_order_is_decided_in_this_method": false, "net_moment_μB_per_formula_unit": 0.0, "site_moments_μB": {"U": [2.26, -2.26]}, "with_spin_orbit": {"sizes_of_spin_moments_μB": {"U": 2.12}}, "without_it_on_the_same_k_points": {"sizes_of_spin_moments_μB": {"U": 2.26}}, "list_of_orders_from_another_structure_or_filling": [{"order": "the ground state's order (spins opposed in 3/4 of the U–U pairs at 4.16 Å and all at 9.64 Å)", "energy_meV_per_magnetic_atom": -264}, {"order": "spins opposed in none of the U–U pairs at 4.16 Å and all at 9.64 Å", "energy_meV_per_magnetic_atom": -1.6}, {"order": "spins opposed in none of the U–U pairs at 4.16 Å and half at 9.64 Å", "energy_meV_per_magnetic_atom": -0.4}, {"order": "parallel spins", "energy_meV_per_magnetic_atom": 0}, {"order": "spins opposed in all of the U–U pairs at 4.16 Å and none at 9.64 Å", "energy_meV_per_magnetic_atom": 13.3}]}, "ground_state": {"method": "r²SCAN", "program": "dft", "energy_above_hull_meV_per_atom": 56}, "notes_on_the_results": {"notes": ["By their coarse meshes of k-points, the list's energies can be several meV off.", "The magnetic order is undecided, since the lowest states are too close to rank with confidence. One of them has a net moment of 3.0 μB per formula unit, and the values are for another. Spins are opposed in 3/4 of the U–U pairs at 4.17 Å and in half at 5.90 Å.", "This is the lowest state found from nine collinear starts. The list's distances and energies, per U, are from rougher runs with fewer k-points, on the structure to which parallel spins first relaxed. With the two compared states relaxed and with the full k-points, this state lies 0.6 meV per U below parallel spins. The list leaves out further states, from +7.9 up.", "Parallel spins gain 291 meV per U by a distortion that changes the crystal's symmetry, to which an opposed order led, and the comparison allows for that. Much of that gain may come from another filling of the f orbitals, and not from the atoms' moves.", "In its magnetic order, a distortion shifts atoms by up to 0.03 Å, which is averaged out in the structure that is given. Before that averaging, U has 4 O (3 at 2.36 and 1 at 2.39 Å).", "The list is from before parallel spins gained 291 meV per U, so its differences hold much of that gain, and aren't couplings of the spins."]}}